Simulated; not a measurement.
{"formula": "CaSi2B2O8", "space_group": "Pnma", "property": "relaxed structure and ground state", "method": {"name": "revPBE+D3", "program": "dft", "in_general": "The crystal is relaxed with density functional theory in a plane-wave PAW code, using revPBE+D3, with spin. That is revPBE, a GGA functional, with the D3(BJ) correction for dispersion forces. DFT starts from a learned potential's guess (PET-MAD or PET-OMat) where that lies near the starting structure, and from the starting structure too where the guess goes far. A few collinear magnetic orders are tried wherever a moment survives, and the relaxation keeps the starting symmetry unless such an order lowers it. All this is at 0 K, for perfectly ordered crystals, without zero-point energy, spin–orbit coupling or a Hubbard U."}, "structure": {"cell": {"a": 8.011, "b": 7.782, "c": 8.808}, "sites": [["Ca", "4c", 0.119, 0.25, 0.0768], ["Si", "8d", 0.0515, 0.0568, 0.6926], ["B", "8d", 0.2436, 0.0804, 0.4197], ["O", "4c", 0.3214, 0.25, 0.428], ["O", "4c", 0.4789, 0.25, 0.8373], ["O", "8d", 0.1013, 0.081, 0.3147], ["O", "8d", 0.1248, 0.0445, 0.8661], ["O", "8d", 0.1952, 0.0059, 0.5691]], "relaxed_in": "revPBE+D3", "starting_structure": "a measured one from the Crystallography Open Database", "before_relaxation": {"space_group": "Pnma", "cell": {"a": 8.037, "b": 7.722, "c": 8.757}, "sites": [["Ca", "4c", 0.1145, 0.25, 0.0765], ["Si", "8d", 0.0533, 0.0557, 0.6925], ["B", "8d", 0.2411, 0.0794, 0.4192], ["O", "4c", 0.3162, 0.25, 0.4282], ["O", "4c", 0.4863, 0.25, 0.836], ["O", "8d", 0.1004, 0.0782, 0.3135], ["O", "8d", 0.1263, 0.0423, 0.865], ["O", "8d", 0.1929, 0.0032, 0.568]]}}, "values": {"volume_Å3_per_atom": 10.56, "density_g_per_cm3": 2.97, "formation_energy_eV_per_atom": -2.711, "band_gap_eV": 5.97, "least_direct_gap_eV": 5.97, "magnetic_order": "none"}, "measured": ["Measured at 298 K: a = 8.037 Å, b = 7.722 Å and c = 8.757 Å (Sugiyama and Takéuchi, Zeitschrift für Kristallographie 173, 293, 1985; COD 9011472). The relaxed volume is 1.0% larger. In the measured cell, the relaxed fractional coordinates put every atom within 0.07 Å of its measured place."], "notes_on_the_results": {"notes": ["Relaxed CaSi₂B₂O₈: space group Pnma, 52 atoms in the primitive cell, 10.56 Å³ per atom, 2.97 g/cm³", "Neighbours: Ca has 7 O at 2.38 to 2.49 Å [2 more O at 3.05 Å]. Si has 4 O (3 at 1.63 and 1 at 1.64 Å) [SiO₄ tetrahedron, angles 105 to 112°]. B has 4 O at 1.46 to 1.51 Å. O1 has 2 B at 1.46 Å (129° apart) and 1 Ca at 2.38 Å. O2 has 2 Si at 1.63 Å (134° apart). O3, O4 and O5 have 1 B at 1.47 to 1.51 Å, 1 Si at 1.63 to 1.64 Å (B–O–Si 125 to 133°) and 1 Ca at 2.45 to 2.49 Å. The shortest Si–Si distance is 3.01 Å and Ca–Si 3.42 Å.", "Formation energy: −2.711 eV per atom, from fcc Ca (space group Fm-3m), Si (space group Fd-3m), α-rhombohedral B (space group R-3m) and O₂ molecules.", "Magnetism: no moments survive from a start with parallel spins.", "Band gap (revPBE+D3): 5.97 eV, direct, at Γ."]}, "run_times": {"this_calculation": ["The learned potential PET-MAD, first guess at the structure, which DFT may not use (52 atoms): 14 s on 4 vCPUs (Intel Xeon).", "revPBE+D3 single point, 2 runs (52 atoms): 11 s (3×3×3 k-mesh, spin-polarised) and 12 s (96 k-points) on 16 vCPUs (AMD EPYC).", "revPBE+D3 relaxation (52 atoms, 3×3×3 k-mesh, 7 steps): 11 s on 16 vCPUs (AMD EPYC).", "revPBE+D3 single point with band energies (52 atoms, 3×3×3 k-mesh, bands at 42 k-points): 24 s on 16 vCPUs (AMD EPYC).", "revPBE+D3 single point with band energies (52 atoms, 3×3×3 k-mesh, bands at 4 k-points): 15 s on 4 vCPUs (AMD EPYC).", "s-dftd3, D3 dispersion energies at several volumes (52 atoms): 1 s on 4 vCPUs (AMD EPYC).", "Together these used 17 vCPU-minutes."]}}